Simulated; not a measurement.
{"formula": "Y3CuSiS7", "space_group": "P6_3", "property": "point defect", "of": {"defect": "Zr on Y's site"}, "method": {"name": "HSE06 supercell at one k-point, with the atoms held where r²SCAN left them after a search in PBEsol, and corrected for its size", "program": "VASP 6.6.1, with our DFT code for the band gap and the permittivities, and pydefect 0.10.1 for the correction"}, "notes": ["Charges from +1 to −1 were calculated, in a supercell of 48 atoms whose images lie 9.9 Å apart. There, at one mean-value k-point, away from Γ, VASP relaxed eleven defect structures with PBEsol, and then, with r²SCAN, the best at each charge that the defect held. A relaxation stops, often at its first step in the second functional, once it is predicted to gain under 4 meV more in the first or 8 meV in the second, and that gain is counted. One that runs out of steps may have up to 50 meV left. The size correction (after Kumagai and Oba) uses a static permittivity of 14.5 to 17.0 by axis.", "VASP then ran HSE06 on four of the defect's structures and on the perfect cell, with the atoms held. Those are the states that were stable in r²SCAN or might become so, with any other spin that lay lowest in PBEsol but that neither of the two could hold, and the hybrid hasn't tested any other charge. The valence-band top is the perfect cell's highest level, moved by r²SCAN's step from its k-point to the true top, and the gap of 2.7 eV is HSE06's by our DFT code.", "Only the nearest neighbours are listed, so longer bonds may be left out.", "The remaining notes are on the crystal's structure and ground state.", "r²SCAN puts Cu's and Ag's filled d levels too high, so such a compound's gap is typically 0.6 to 1.1 eV too narrow, and can close."], "caution": "Some of these results are doubtful; see the notes after them.", "structure": {"cell": {"a": 9.887, "c": 5.704}, "sites": [["Y", "6c", 0.1291, 0.3574, 0], ["Cu", "2a", 0, 0, 0.4558], ["Si", "2b", "1/3", "2/3", 0.5892], ["S", "2b", "1/3", "2/3", 0.2209], ["S", "6c", 0.0941, 0.2565, 0.4713], ["S", "6c", 0.1072, 0.5835, 0.7375]], "relaxed_in": "r²SCAN", "starting_structure": "a calculated one from the Materials Project"}, "values": {"host_band_gap_eV": 2.75, "stable_charges": [1, 0], "further_charges_may_be_stable": true, "transition_levels": [{"charges": "+1/0", "above_valence_band_eV": 1.97, "below_conduction_band_eV": 0.78}]}, "ground_state": {"method": "r²SCAN", "program": "our DFT code", "energy_above_hull_meV_per_atom": 0, "magnetic_order": "none"}, "notes_on_the_results": {"notes": ["As the Fermi level rises through the gap, the defect's charge goes from +1 to 0. (+1/0) lies 1.97 eV above the valence-band top and 0.78 eV below the conduction-band bottom. No negative state was found to be stable in the gap (but no starting structure put a second electron into the first one's distortion).", "Counting from the valence-band top, the study from r²SCAN's energies, in the same gap, has (+1/0) at 1.98 eV. That study's energy at a charge of 0 isn't plain r²SCAN's, whose self-interaction tends to spread a carrier. The trapped electron's energy is taken from its orbital, as calculated in the same structure without that carrier.", "At a charge of +1, it has 8 S at 2.59 to 3.02 Å and 1 Cu at 2.95 Å, where Y had 8 S at 2.76 to 3.14 Å and 1 Cu at 3.11 Å. At a charge of 0, with one unpaired electron and 85% of the atoms' spin on one Zr, it has 8 S at 2.68 to 3.04 Å and 1 Cu at 3.04 Å, where Y had 8 S at 2.76 to 3.14 Å and 1 Cu at 3.11 Å.", "With self-interaction taken out, the study in r²SCAN traps an electron 0.77 eV from the conduction-band bottom, at a charge of 0. Methods can differ by half an eV or more on such a carrier, even on one structure.", "Where Zr has a partly filled d or f shell, its levels are less sure, since its structures and spins come from semilocal functionals, and a hybrid too can misplace such a shell. At a charge of −1 the extra electrons spread widely from each of the search's usual starting structures that settled in PBEsol, whose conduction band lies too low. So four distorted starting structures were relaxed again at a k-point where that band lies 0.30 eV higher. None gave a settled structure with those electrons localised in the gap. A DX centre isn't ruled out.", "HSE06 often makes so wide a gap too narrow, by a few tenths of an eV or, in the widest, by over 2 eV, so levels may lie further from one edge or both than is given, and one just inside the true gap may be missed."], "on_the_method": {"known_error": "Twenty donors' levels were 0.13 eV from measured ones on average, but the eight deeper than 0.1 eV were 0.3 off and the worst 1.2."}}, "run_times": {"this_property": ["Our DFT code, r²SCAN single point (24 atoms, 36 k-points): 24 s on 4 vCPUs (Intel Xeon).", "Our DFT code, HSE06 single point with band energies (24 atoms, 36 k-points, bands at 2 k-points): 3.7 min on 16 vCPUs (Intel Xeon).", "Our DFT code, r²SCAN single point with band energies (24 atoms, 45 k-points, bands at 4 k-points): 35 s on 4 vCPUs (Intel Xeon).", "Our DFT code, r²SCAN DFPT Γ-point phonons, permittivity and Born charges with their ground state (24 atoms, 45 k-points, further k-points of its own for the field's response): 1.9 min on 16 vCPUs (AMD EPYC).", "pydefect, finite-size charge corrections, 19 runs: 2 to 5 s each on 4 vCPUs (AMD EPYC), summing to 61 s.", "Its runs, timed or not, include those on the perfect crystal, and the semilocal search for the defect's structures."]}}